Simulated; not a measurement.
{"step": "CH3OH* → CH2OH* + H*", "face": "θ-CuAl₂(101)", "about": "Part of a network of reactions for the thermal atomic layer deposition of CuAl2 on itself. The slab was cut from the crystal at rev-vdW-DF2's lattice (a = 6.044, c = 4.870 Å), and is 6.3 Å thick, with its lowest 42% of atoms held and Al and Cu outermost. In rev-vdW-DF2 its surface energy is 20% above that of the lowest face that was tried, (001), at chemical potentials midway between those of the film's equilibria with its two neighbouring solids. In rev-vdW-DF2's tests of this slab with Cl, CO and an adatom, a finer k-mesh than the energies' moved an energy of adsorption by up to 0.03 eV (2.5%), a wider cell (where the site was the same) by 0.01 eV (1.1%), and more held layers by 0.11 eV (10.4%), where the percentages are of those energies' mean size. By rev-vdW-DF2's static energies this ending would take up more Al even at the film's Al-poor limit, so a lone fragment here binds to a face that would probably be partly covered. The film is taken to be this form of the crystal, though it may grow in another, or be amorphous.", "method": "Plane-wave PAW DFT in our DFT code. rev-vdW-DF2 made the structures and vibrations, from starts that learned potentials proposed, and r²SCAN+rVV10, optB88-vdW and RPBE are single points on those structures. optB88-vdW is close kin to rev-vdW-DF2, so their agreement shows little, and RPBE has no dispersion, so it binds large fragments too weakly. A star marks what is adsorbed. Each fragment is alone in its cell on a clean face, where a film that grows is crowded and rough. Energies are electronic, with no zero-point energy unless they say so. The slab is Al48Cu24, with its lowest 30 atoms held, in a cell of 1.41 nm² by 22.5 Å, with a dipole correction. Its k-mesh is 2×2 shifted for structures and 3×3 shifted for energies, which are extrapolated from a Gaussian smearing of 0.2 eV. Each energy had a search for lower electronic states. rev-vdW-DF2's also tested for a magnet, and the other methods have spin only where it found one. Wavenumbers are with the slab held still, so by the reduced mass the stretch of a bond to one of its atoms is too low, by up to about half where that atom is much the lighter. Reactants and products are each at their lowest found, and apart, from runs that aren't among those timed here. Free molecules and solids were relaxed in rev-vdW-DF2 too, in cells and meshes of their own, and each method has one cutoff for them and the slab. Atoms count as bonded within 1.22 times the sum of their covalent radii plus 0.1 Å, and hollows of different stacking aren't told apart.", "search": "The learned potential PET-MAD began 18 scans and 40 guesses with the bonds half made, and refined the lowest, which it also tried at 24 other places. Another learned potential climbed from 32 copies of the lowest tops. DFT tried 3 of the lowest paths, and a lower one may exist. Moves between sites and conformers are taken to be faster than the step. One calculator jumped between all these structures, which is the likely cause of any warning on its trajectory's energy.", "known_errors": ["Against 15 barriers of small molecules on Ru, Rh, Ir and NiAl, derived from measurements (three are those of functionals that match molecular beams, one of them RPBE), the mean absolute error was 0.41 eV (46% of the mean size) in rev-vdW-DF2, 0.50 (55%) in r²SCAN+rVV10, 0.35 (39%) in optB88-vdW and 0.16 (18%) in RPBE. On average rev-vdW-DF2 put the 7 from the gas 0.56 eV (77%) too low, the 5 splittings on the surface 0.29 eV (31%) too low and the 3 recombinations 0.28 eV (22%) too high. In rev-vdW-DF2, 29 differences between them of over 0.2 eV (0.87 on average) were 58% off, and 86% had the right sign. So rev-vdW-DF2 missed our pass mark (0.2 eV and 25%, with differences under 50% off and 85% right in sign). RPBE met it. Trends between faces are barely tested. No measured case had a halogen, a precursor or a large ligand, or was on Mo or a silicide.", "A random 162 steps were searched again on PET-MAD alone, about three times as hard and from another seed. In rev-vdW-DF2 its top was over 0.1 eV lower (about 14% of a typical barrier) in 24, and that much higher in 11. Only 10 of the lower ones were converged saddles that lead to the products, and those were at most 0.5 eV lower.", "As a test of the program alone, VASP made r²SCAN+rVV10 single points on the same structures for 1099 steps of smaller fragments without spin. Its barriers differed from our DFT code's by a mean 0.004 eV (0.6% of their mean size), and by at most 0.03."], "outcome": "The top is a saddle that was converged on DFT's forces, with a negative curvature along its mode. DFT relaxations from its two sides gave the structures before and after it. Those could stop at 0.05 eV/Å, so either may be a shelf and no true minimum.", "top_above_the_reactants_eV": {"rev-vdW-DF2": 1.75, "r²SCAN+rVV10": 1.63, "optB88-vdW": 1.82, "RPBE": 1.89, "range": "0.26 eV, 15% of their mean size (0.19 eV without RPBE)"}, "top_above_the_free_molecule_eV": {"rev-vdW-DF2": 1.01, "r²SCAN+rVV10": 0.79, "optB88-vdW": 1.08, "RPBE": 1.64, "range": "0.85 eV, 75% of their mean size (0.29 eV without RPBE)", "signs": "agree"}, "reaction_energy_eV": {"rev-vdW-DF2": 0.32, "r²SCAN+rVV10": 0.16, "optB88-vdW": 0.29, "RPBE": 0.51, "range": "0.35 eV, 109% of their mean size (0.16 eV without RPBE)", "signs": "agree"}, "rates": {"about": "By transition-state theory, at kT/h over the highest in free energy of the top and the two sides, with no tunnelling, diffusion or count of equivalent paths. Where two fragments meet, a constant is per site, and is to be multiplied by both coverages. The adsorbate's atoms vibrate harmonically on a rigid slab, with imaginary modes and those under 50 cm⁻¹ raised to that, which understates the entropy of what is loosely bound.", "°C": [200, 300, 400], "forward": {"rev-vdW-DF2_zero_point_change_to_the_top_eV": -0.17, "rev-vdW-DF2_prefactor_over_the_top_at_300_°C_per_s": "1.0e+12", "log10_rate_constant_per_s": {"rev-vdW-DF2": [-4.8, -1.9, 0.2], "r²SCAN+rVV10": [-3.6, -0.8, 1.1], "optB88-vdW": [-5.7, -2.5, -0.3], "RPBE": [-6.4, -3.1, -0.8], "range": [2.8, 2.3, 1.9], "range_without_RPBE": [2.1, 1.7, 1.4]}}, "backward": {"rev-vdW-DF2_zero_point_change_to_the_top_eV": -0.03, "rev-vdW-DF2_prefactor_over_the_top_at_300_°C_per_s": "9.7e+12", "log10_rate_constant_per_s": {"rev-vdW-DF2": [-1.9, 0.7, 2.6], "r²SCAN+rVV10": [-2.4, 0.3, 2.2], "optB88-vdW": [-3.1, -0.3, 1.7], "RPBE": [-1.5, 1.1, 2.9], "range": [1.6, 1.4, 1.2], "range_without_RPBE": [1.2, 1.0, 0.9]}}, "from_the_gas": {"about": "Of an ideal gas that is trapped at every collision, and then either leaves or takes this step, on 15 sites a nm².", "collisions_per_site_and_s_at_10_Pa": [14000.0, 13000.0, 12000.0], "log10_chance_per_collision": {"rev-vdW-DF2": [-13.7, -11.9, -10.6], "r²SCAN+rVV10": [-11.3, -10.0, -9.0], "optB88-vdW": [-14.4, -12.5, -11.1], "RPBE": [-20.4, -17.5, -15.4], "range": [9.1, 7.5, 6.4], "range_without_RPBE": [3.1, 2.5, 2.1]}}}, "in_rev-vdW-DF2": {"apart": {"CH3OH*": "O to 1 Al", "CH2OH*": "C to 1 Al; O to 1 Al", "H*": "H to 1 Al and 1 Cu"}, "along_the_path": {"before": {"eV_against_the_top_on_the_structures_mesh": -1.7, "parting_C1–H4_Å": 1.1, "bonded": "O to 1 Al"}, "top": {"eV_against_the_top_on_the_structures_mesh": 0.0, "parting_C1–H4_Å": 1.63, "bonded": "C to 1 Cu; H to 1 Cu; O to 1 Al"}, "after": {"eV_against_the_top_on_the_structures_mesh": -0.69, "parting_C1–H4_Å": 2.75, "bonded": "C to 1 Al and 1 Cu; H to 1 Al and 1 Cu; O to 1 Al"}}, "at_the_top": {"bonds_to_the_slab_Å": {"C1–Cu(s)": [2.2], "H4–Cu(s)": [1.56], "O5–Al(s)": [1.96]}, "own_bonds_Å": {"C1–H2": 1.1, "C1–H3": 1.1, "C1–O5": 1.49, "O5–H6": 0.99}, "bader_charge_e": -0.57, "bader_charges_e": {"C1": 0.16, "H2": 0.06, "H3": 0.05, "H4": -0.19, "O5": -1.2, "H6": 0.56}, "work_function_eV": {"clean": 4.6, "with_it": 4.21}, "d_band_centre_of_the_bonded_atoms_when_clean_eV": -3.3, "largest_move_of_a_slab_atom_Å": 0.56, "wavenumbers_cm-1": "1096i 67 152 186 302 352 476 585 670 796 1070 1169 1285 1397 1689 2972 3047 3307", "structure_Å": "C1 0.00 0.00 1.76; H2 -0.99 -0.33 2.10; H3 0.72 -0.13 2.58; H4 0.91 -1.13 1.02; O5 -0.11 1.47 1.54; H6 0.79 1.86 1.45; Cu(s) 0.08 -0.85 -0.26; Al(s) -1.09 1.71 -0.14"}}, "notes": ["No barrier was sought between the gas and its adsorbed state."], "run_times": ["a search for a fragment's poses with the learned potential PET-MAD (78 atoms): 135 s on 16 vCPUs (Intel Xeon).", "a search for a step's saddles with the learned potential PET-MAD (78 atoms): 943 s on 16 vCPUs (AMD EPYC).", "rev-vdW-DF2 search for a saddle and its ends in our DFT code, with the learned potential PET-MAD choosing the steps, 2 runs (78 atoms): 660 to 1,039 s each on 16 vCPUs (Intel Xeon).", "rev-vdW-DF2 relaxation of a slab in our DFT code (72 atoms): 53 s on 16 vCPUs (Intel Xeon).", "rev-vdW-DF2 single point on a slab in our DFT code, with a search for lower electronic states, 3 runs (72 to 78 atoms): 18 to 288 s each on 16 vCPUs (AMD EPYC, Intel Xeon).", "r²SCAN+rVV10 single point on a slab in our DFT code, with a search for lower electronic states, 2 runs (72 to 78 atoms): 152 to 417 s each on 16 vCPUs (Intel Xeon).", "optB88-vdW single point on a slab in our DFT code, with a search for lower electronic states, 2 runs (72 to 78 atoms): 28 to 47 s each on 16 vCPUs (AMD EPYC).", "RPBE single point on a slab in our DFT code, with a search for lower electronic states, 2 runs (72 to 78 atoms): 21 to 29 s each on 16 vCPUs (AMD EPYC).", "searches for saddles and their ends with a learned potential, and not DFT (78 atoms): 38 s on one shared H100.", "rev-vdW-DF2 force constants of an adsorbate by finite differences in our DFT code (78 atoms): 420 s on 16 vCPUs (AMD EPYC)."]}